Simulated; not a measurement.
{"material": "amorphous SiO₂/largely crystalline HfO₂ with an oxide layer of 75% Nb and 25% Dy", "family": "dipole layers between amorphous silica and largely crystalline hafnia", "design": {"dopant": "Dy", "codopant": "Nb", "share": 75}, "added_cations_1e14_per_cm2": {"Dy": 1.81, "Nb": 5.44}, "method": "Learned potentials made this structure. NEP89 quenched the two films, and PET-MAD relaxed them, and then, with every mass set to 25 u, melted the middle of the stack at 5000 K, held it at 3200 K for 4.5 ps, cooled it to 1400 K in 9 ps and then to 100 K, and relaxed it. r²SCAN in our DFT code at 500 eV (PAW, Γ point, dipole correction) then relaxed it for up to 12 steps, towards 0.12 eV/Å. Atoms tagged 0 stayed where the potentials put them, and those tagged 2 moved as one body. The undoped stacks' and crystalline oxides' values were calculated beforehand in our DFT code, with the same PAW files. A threshold shift is the vacuum step of a blank, which is the same stack with a layer of HfO₂, less this stack's. The learned potential is poor for open 4f shells, so it melted Y in place of Dy, and only the DFT relaxation tells the two apart. There Dy is trivalent, with its 4f electrons held in the core, so their levels are left out of the gap.", "check_against_measurements": "This method missed its check: for six elements, differences between mean shifts were 0.32 V off, where 0.25 was allowed and predicting no change gives 0.44. That supports a large change's direction, and not its size. The other quantities are unchecked. Measured with Dy alone, in other stacks: about −0.25 V from a 1 nm cap, of which an unknown share reached the interface (Van Elshocht et al., Journal of Vacuum Science and Technology B 27, 209, 2009). No measured shift was compared for Nb.", "limits": "There is no silicon channel, gate metal or fixed charge, and the layer was put at the interface by hand. The potentials have no explicit long-range electrostatics. PET-MAD's energies favour large dipoles more than r²SCAN's do, so it probably exaggerates differences between layers. The slab's free faces can set its gap. The melt's height is fixed by an assumed volume for each oxide, which the added thickness mostly repeats.", "note": "This is one small glass. Its step scatters from glass to glass by 0.6 to 1.2 V, depending on the layer, so only the mean of many is a prediction. A state's shares are as our DFT code divides it among the atoms, and another division would give other shares.", "caution": "Some of these results are doubtful; see the notes after them.", "zero_of_the_shifts": "The blank only adds HfO₂ to HfO₂, which should shift nothing, yet its vacuum step lies 0.26 ± 0.05 V from that of the stack with no layer, for an unknown cause. So the zero of these shifts is unsure by about that much, and those from the blank were mostly more negative than the measured ones. This layer's mean shift is negative from the blank and positive from the stack with no layer, so the calculation doesn't show which way it moves a threshold.", "threshold_shift_of_all_cells_V": {"mean": -0.151, "standard_error": 0.07, "cells": 128, "mean_from_the_stack_with_no_layer": 0.113}, "r2SCAN": {"vacuum_step_hafnia_less_silica_eV": -0.195, "slab_gap_eV": 2.872, "highest_filled_state_shares": {"O": 0.93, "Si": 0.0, "Hf": 0.06, "Nb": 0.0, "Dy": 0.0}, "lowest_empty_state_shares": {"O": 0.35, "Si": 0.01, "Hf": 0.02, "Nb": 0.62, "Dy": 0.0}, "threshold_shift_V": -0.259, "largest_force_left_eV_per_angstrom": 0.11, "dopants": {"Dy": {"effective_coordination_number": 6.4, "oxygen_bond_angstrom": 2.329, "share_of_its_oxygens_on_Si": 0.08, "share_of_its_oxygens_on_Hf": 0.62}, "Nb": {"effective_coordination_number": 4.57, "oxygen_bond_angstrom": 1.912, "share_of_its_oxygens_on_Si": 0.22, "share_of_its_oxygens_on_Hf": 0.59}}, "Si_O_Si_bridges": 45, "oxygens_on_one_Si": 6, "O_O_bonds": 0}, "structure_from_the_learned_potentials": {"cell_angstrom": [10.5, 10.5, 30.0], "elements": "O O Si Si Si O O O Si O O Si O O Si O Si O Si Si O O O O O Si O Si O O O O Si O Si Si O O Si O O O O Si O O O O O O Si O O Si O O O O O O Si O Si O Si Si O O O Si Si O O O O O O O Hf O O Hf O Hf O Hf Hf O Hf O Hf Hf O O Hf O O O Hf O O O O O O Hf O O Hf O O Hf O O Hf O Hf O Hf O Hf Hf Hf O Hf O Hf O O O Hf O O O O O O O O O Hf O O Hf O O Nb Nb O O O Nb O Nb Dy O O O Nb O O O Nb O Dy O O O O O", "tags": "11100011100110011011101000011110000000100010011110101111001111101011100022111121112122111221121122212221122111211111211112212211121212112211111211111111111111111111111111", "positions_angstrom": [[5.553, 10.124, 11.106], [9.514, 0.444, 11.096], [0.855, 6.153, 11.141], [5.177, 0.056, 7.053], [10.236, 8.836, 7.439], [8.065, 0.122, 8.752], [5.72, 4.493, 10.634], [2.33, 0.007, 10.891], [6.603, 2.467, 12.149], [1.141, 4.42, 7.832], [4.697, 5.555, 5.872], [1.124, 3.237, 12.0], [7.795, 1.601, 12.87], [2.021, 5.082, 5.468], [1.091, 3.98, 6.266], [1.453, 9.465, 13.2], [5.202, 9.386, 12.491], [6.965, 6.523, 7.016], [9.011, 9.924, 9.908], [4.702, 5.081, 9.543], [1.162, 6.405, 9.569], [5.476, 10.496, 8.616], [8.187, 6.657, 9.446], [4.266, 1.364, 6.654], [8.49, 2.088, 7.023], [3.159, 6.142, 5.998], [2.283, 10.496, 5.682], [5.453, 0.803, 10.03], [0.517, 4.609, 11.376], [1.708, 2.481, 10.658], [4.38, 6.584, 10.147], [9.384, 10.019, 6.643], [2.674, 8.983, 6.196], [4.204, 9.258, 6.773], [2.622, 1.268, 6.666], [8.585, 3.684, 6.679], [8.774, 4.814, 7.86], [2.877, 6.382, 7.585], [2.51, 1.301, 9.859], [6.706, 0.15, 6.447], [2.934, 7.616, 5.314], [1.292, 8.655, 7.028], [9.395, 8.368, 14.62], [8.154, 0.487, 7.174], [1.854, 2.555, 6.088], [8.233, 8.803, 10.785], [3.179, 4.527, 9.413], [5.192, 2.219, 12.898], [7.379, 6.457, 11.856], [9.471, 7.399, 7.246], [6.288, 5.255, 11.951], [7.084, 4.106, 6.089], [4.6, 0.97, 15.549], [9.357, 1.172, 12.547], [6.543, 1.909, 10.605], [4.11, 8.246, 12.136], [10.009, 3.853, 5.833], [5.543, 4.683, 8.236], [2.291, 1.483, 13.169], [10.002, 6.988, 11.482], [8.477, 7.213, 10.924], [2.265, 6.489, 11.893], [2.503, 10.495, 12.521], [2.164, 1.002, 8.226], [3.863, 6.749, 11.709], [2.068, 5.464, 8.649], [10.301, 2.471, 12.515], [4.081, 1.67, 9.956], [7.051, 3.982, 12.586], [8.352, 6.4, 7.878], [6.032, 5.204, 6.762], [10.206, 9.215, 9.019], [9.33, 3.228, 23.041], [1.824, 10.088, 22.422], [9.47, 2.958, 19.552], [9.198, 10.337, 19.166], [6.884, 8.852, 17.462], [4.968, 8.747, 15.336], [3.266, 8.489, 22.871], [3.445, 5.531, 17.038], [9.447, 7.731, 17.319], [3.598, 5.508, 19.078], [9.908, 8.572, 24.686], [5.984, 3.405, 22.159], [1.854, 1.494, 24.347], [3.035, 1.452, 22.684], [8.109, 1.524, 18.998], [5.001, 5.476, 21.836], [1.718, 1.264, 17.323], [4.083, 3.27, 22.837], [8.641, 1.309, 22.837], [0.39, 9.995, 20.668], [5.234, 1.732, 21.151], [6.765, 4.644, 23.582], [5.971, 10.294, 21.662], [4.075, 7.293, 20.1], [9.72, 6.922, 22.8], [7.167, 7.635, 24.612], [5.892, 6.508, 23.661], [7.512, 3.75, 18.274], [9.835, 10.063, 22.546], [1.459, 3.444, 22.548], [1.935, 8.54, 24.501], [6.873, 2.133, 23.271], [7.097, 2.913, 15.506], [0.581, 6.815, 24.261], [1.678, 6.704, 22.562], [1.439, 2.671, 18.601], [6.028, 6.898, 20.538], [2.294, 4.984, 20.628], [1.847, 4.919, 24.57], [0.554, 6.653, 17.208], [10.048, 4.978, 21.142], [0.04, 1.438, 21.249], [8.355, 8.512, 18.844], [1.948, 8.415, 20.878], [8.674, 5.132, 22.802], [10.273, 5.52, 18.772], [0.838, 3.091, 20.506], [3.173, 6.248, 14.621], [0.772, 6.625, 20.582], [2.978, 5.065, 22.862], [0.466, 3.277, 24.242], [7.87, 6.553, 19.455], [8.337, 8.432, 23.207], [9.85, 1.312, 24.529], [3.067, 8.924, 19.219], [1.865, 6.981, 18.741], [4.074, 8.374, 17.545], [7.334, 10.225, 23.205], [4.218, 1.668, 19.443], [9.871, 5.102, 24.582], [4.347, 10.068, 20.203], [5.351, 8.28, 22.424], [7.388, 6.794, 22.189], [9.956, 8.148, 20.273], [3.896, 6.655, 23.922], [4.262, 10.413, 23.109], [6.87, 8.84, 20.384], [1.449, 10.21, 18.941], [5.349, 10.118, 16.986], [2.632, 1.877, 20.737], [7.523, 4.335, 21.059], [0.642, 10.162, 24.135], [6.498, 8.935, 13.262], [5.9, 6.316, 15.881], [2.406, 4.511, 15.07], [0.484, 9.216, 14.856], [8.937, 1.514, 16.997], [0.675, 0.07, 16.103], [4.03, 10.376, 13.162], [8.592, 4.737, 19.461], [9.578, 0.527, 14.036], [8.147, 1.448, 15.366], [7.255, 8.281, 15.159], [7.649, 1.063, 20.913], [7.002, 0.03, 15.586], [5.559, 5.712, 18.887], [3.896, 1.994, 14.286], [4.314, 3.74, 15.043], [1.988, 3.916, 13.3], [4.304, 3.499, 18.683], [4.233, 7.133, 15.937], [4.91, 5.836, 12.605], [5.749, 4.224, 16.98], [0.857, 5.115, 15.912], [3.556, 0.515, 17.821], [1.472, 7.963, 15.869], [2.261, 2.561, 15.759], [6.129, 1.08, 18.34]]}, "structure_after_r2SCAN": {"cell_angstrom": [10.5, 10.5, 30.0], "elements": "O O Si Si Si O O O Si O O Si O O Si O Si O Si Si O O O O O Si O Si O O O O Si O Si Si O O Si O O O O Si O O O O O O Si O O Si O O O O O O Si O Si O Si Si O O O Si Si O O O O O O O Hf O O Hf O Hf O Hf Hf O Hf O Hf Hf O O Hf O O O Hf O O O O O O Hf O O Hf O O Hf O O Hf O Hf O Hf O Hf Hf Hf O Hf O Hf O O O Hf O O O O O O O O O Hf O O Hf O O Nb Nb O O O Nb O Nb Dy O O O Nb O O O Nb O Dy O O O O O", "tags": "11100011100110011011101000011110000000100010011110101111001111101011100022111121112122111221121122212221122111211111211112212211121212112211111211111111111111111111111111", "positions_angstrom": [[5.536, 10.096, 11.085], [9.48, 0.444, 11.018], [0.798, 6.103, 11.083], [5.177, 0.056, 7.053], [10.236, 8.836, 7.439], [8.065, 0.122, 8.752], [5.669, 4.442, 10.643], [2.245, -0.13, 10.766], [6.461, 2.423, 12.132], [1.141, 4.42, 7.832], [4.697, 5.555, 5.872], [0.947, 3.17, 11.875], [7.659, 1.522, 12.817], [2.021, 5.082, 5.468], [1.091, 3.98, 6.266], [1.339, 9.131, 12.985], [5.099, 9.291, 12.406], [6.965, 6.523, 7.016], [8.988, 9.89, 9.886], [4.677, 5.028, 9.532], [1.132, 6.412, 9.527], [5.476, 10.496, 8.616], [8.163, 6.649, 9.439], [4.266, 1.364, 6.654], [8.49, 2.088, 7.023], [3.159, 6.142, 5.998], [2.283, 10.496, 5.682], [5.402, 0.786, 10.032], [0.408, 4.561, 11.243], [1.568, 2.368, 10.595], [4.362, 6.535, 10.092], [9.384, 10.019, 6.643], [2.674, 8.983, 6.196], [4.204, 9.258, 6.773], [2.622, 1.268, 6.666], [8.585, 3.684, 6.679], [8.774, 4.814, 7.86], [2.877, 6.382, 7.585], [2.447, 1.224, 9.848], [6.706, 0.15, 6.447], [2.934, 7.616, 5.314], [1.292, 8.655, 7.028], [9.078, 8.144, 14.222], [8.154, 0.487, 7.174], [1.854, 2.555, 6.088], [8.213, 8.777, 10.776], [3.149, 4.486, 9.403], [5.022, 2.1, 12.768], [7.372, 6.369, 11.839], [9.471, 7.399, 7.246], [6.236, 5.214, 11.953], [7.084, 4.106, 6.089], [4.38, 0.784, 15.374], [9.233, 1.131, 12.46], [6.483, 1.91, 10.566], [3.956, 8.226, 11.951], [10.009, 3.853, 5.833], [5.543, 4.683, 8.236], [2.011, 1.173, 13.104], [9.973, 6.955, 11.466], [8.445, 7.185, 10.928], [2.225, 6.352, 11.817], [2.35, 10.244, 12.394], [2.164, 1.002, 8.226], [3.799, 6.692, 11.636], [2.068, 5.464, 8.649], [10.101, 2.48, 12.442], [4.007, 1.617, 9.993], [6.912, 3.919, 12.638], [8.352, 6.4, 7.878], [6.032, 5.204, 6.762], [10.206, 9.215, 9.019], [8.871, 2.808, 22.719], [1.365, 9.668, 22.1], [9.047, 2.571, 19.267], [8.744, 9.916, 18.87], [6.426, 8.496, 17.242], [4.674, 8.43, 15.06], [2.807, 8.069, 22.548], [3.099, 5.117, 16.719], [8.835, 7.303, 16.893], [3.143, 5.1, 18.767], [9.449, 8.152, 24.363], [5.532, 2.976, 21.856], [1.396, 1.074, 24.025], [2.576, 1.032, 22.362], [7.705, 1.139, 18.706], [4.541, 5.064, 21.507], [1.309, 0.945, 17.039], [3.625, 2.85, 22.514], [8.182, 0.889, 22.514], [-0.06, 9.591, 20.342], [4.768, 1.297, 20.862], [6.306, 4.224, 23.259], [5.511, 9.88, 21.362], [3.602, 6.885, 19.785], [9.262, 6.502, 22.478], [6.708, 7.215, 24.29], [5.433, 6.088, 23.338], [7.087, 3.333, 18.018], [9.376, 9.643, 22.223], [1.0, 3.024, 22.225], [1.476, 8.12, 24.178], [6.41, 1.707, 22.959], [6.794, 2.561, 15.341], [0.122, 6.395, 23.938], [1.219, 6.284, 22.24], [1.026, 2.359, 18.305], [5.561, 6.492, 20.235], [1.834, 4.582, 20.304], [1.388, 4.499, 24.248], [0.037, 6.314, 16.878], [9.595, 4.578, 20.818], [-0.396, 1.021, 20.924], [7.891, 8.094, 18.58], [1.479, 8.004, 20.538], [8.215, 4.712, 22.48], [9.805, 5.169, 18.447], [0.395, 2.692, 20.206], [2.847, 5.99, 14.407], [0.327, 6.219, 20.244], [2.519, 4.645, 22.539], [0.007, 2.857, 23.919], [7.404, 6.145, 19.165], [7.878, 8.012, 22.885], [9.391, 0.892, 24.207], [2.615, 8.521, 18.893], [1.414, 6.583, 18.377], [3.659, 8.02, 17.234], [6.875, 9.805, 22.883], [3.784, 1.282, 19.148], [9.412, 4.682, 24.26], [3.92, 9.649, 19.855], [4.892, 7.86, 22.101], [6.925, 6.376, 21.871], [9.514, 7.725, 19.928], [3.437, 6.235, 23.6], [3.803, 9.993, 22.786], [6.443, 8.432, 20.103], [1.026, 9.856, 18.642], [4.968, 9.814, 16.727], [2.187, 1.466, 20.418], [7.068, 3.914, 20.752], [0.183, 9.742, 23.813], [6.349, 8.736, 13.165], [5.618, 5.987, 15.694], [2.141, 4.253, 14.981], [0.178, 8.921, 14.528], [8.707, 1.21, 16.779], [0.35, -0.306, 15.851], [3.889, 10.265, 13.045], [8.159, 4.34, 19.177], [9.439, 0.331, 13.848], [7.868, 1.136, 15.162], [7.046, 7.935, 15.08], [7.205, 0.685, 20.6], [6.755, -0.3, 15.444], [5.106, 5.347, 18.564], [3.645, 1.772, 14.089], [4.058, 3.501, 14.85], [1.901, 3.671, 13.135], [3.896, 3.122, 18.422], [3.967, 6.83, 15.676], [4.871, 5.863, 12.576], [5.364, 3.883, 16.744], [0.482, 4.78, 15.652], [3.133, 0.167, 17.502], [0.99, 7.608, 15.599], [2.004, 2.289, 15.563], [5.714, 0.729, 18.087]]}, "notes_on_the_results": {"known_limit": "Where our DFT code holds a lanthanide's 4f shell in the core, it uses pslibrary's PAW files with an added f projector. That projector was set by agreement with VASP, so a repeat in VASP isn't wholly independent. "}, "run_times": ["melt and quench of 2 cells with the learned potential PET-MAD, 64 runs (170 atoms): 2,602 to 6,623 s each on 4 vCPUs (AMD EPYC, Intel Xeon).", "r²SCAN relaxation in our DFT code, 128 runs (170 atoms): 112 to 731 s each on 16 vCPUs (AMD EPYC, Intel Xeon).", "HSE06 single point in our DFT code, 4 runs (170 atoms): 587 to 910 s each on 16 vCPUs (AMD EPYC, Intel Xeon)."]}